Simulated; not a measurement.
{"formula": "CsK4AuAs2", "space_group": "P6_3/mmc", "property": "Bader charges", "method": {"name": "r²SCAN+rVV10, with Bader's analysis of the density", "program": "our DFT code", "known_error": "In our tests on over 100 crystals, our DFT code's and VASP's mean charges of an element differed by 0.01 e in the median, and by about 0.3 e at most, in perchlorates, where our DFT code's match a calculation with all the electrons."}, "notes": ["A Bader charge is not an oxidation state: in a salt it's usually smaller, and in an alloy it also counts how the atoms share the space.", "Our own script averages the atoms' charges, and gives any maximum of the density on a bond between two like atoms of a non-metal or metalloid to those atoms.", "The values leave out spin–orbit coupling."], "caution": "The crystal's structure or ground state is in some doubt; see the notes after the results.", "structure": {"cell": {"a": 5.81, "c": 19.193}, "sites": [["Cs", "2c", "1/3", "2/3", 0.25], ["K", "4e", 0, 0, 0.1434], ["K", "4f", "1/3", "2/3", 0.0485], ["Au", "2d", "1/3", "2/3", 0.75], ["As", "4f", "1/3", "2/3", 0.6197]], "relaxed_in": "r²SCAN+rVV10", "starting_structure": "a calculated one, made by putting other elements into a structure from the Materials Project or the Crystallography Open Database and relaxing it with the learned potential PET-OMat"}, "values": {"mean_charges_e": {"Cs": 0.68, "K": 0.73, "Au": -0.7, "As": -1.45}, "mean_basin_volumes_Å3": {"Cs": 37.7, "K": 25.7, "Au": 34.4, "As": 52.2}}, "ground_state": {"method": "r²SCAN+rVV10", "program": "our DFT code", "energy_above_hull_meV_per_atom": 9, "magnetic_order": "none"}, "notes_on_the_results": {"notes": ["The remaining notes are on the crystal's structure and ground state.", "At its size, the gap in r²SCAN+rVV10 is typically 20 to 40% too narrow, by our tests, and can be under half the real one."]}, "run_times": {"this_property": ["Our DFT code, r²SCAN+rVV10 single point with Bader charges (16 atoms, 98 k-points): 47 s on 4 vCPUs (Intel Xeon)."]}}